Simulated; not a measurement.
{"formula": "CsLiCdF4", "space_group": "P2_1/m", "property": "refractive index and optical absorption", "method": {"name": "r²SCAN by independent particles, moved to HSE06's gap, without excitons, local fields, phonons or spin–orbit coupling", "program": "dft", "known_error": "In our tests on 54 crystals with direct gaps over 1.2 eV, it missed the refractive index measured below the gap by 3% on average, while Abbe numbers were about a quarter too high, and absorption near the edge was often only half the measured."}, "notes": ["The onsets rest on HSE06's gap, which is too narrow in such halides, and leave out excitons, which lower a real edge and so take back part of that error. In our tests on five, that gap lay from 1.5 eV under the measured edge of absorption to 0.3 above it.", "The remaining notes are on the crystal's structure and ground state.", "The gap of a halide in r²SCAN is typically 25 to 35% too narrow, by our tests."], "values": {"refractive_index_at_long_wavelengths": 1.51, "electronic_permittivity": 2.27, "refractive_index_at_589_nm": 1.52, "refractive_index_at_589_nm_by_polarisation": {"along b": 1.51, "at 18° from a": 1.51, "at 25° from c": 1.52}, "birefringence_at_long_wavelengths": 0.012, "birefringence_at_589_nm": 0.012, "abbe_number": 76, "onset_of_direct_absorption_at_1_per_μm_eV": 6.81, "onset_above_band_gap_eV": 0.25, "onset_of_direct_absorption_at_10_per_μm_eV": 7.38, "direct_absorption_at_589_nm_per_μm": 0, "efficiency_of_an_ideal_solar_cell_0.5_μm_thick_by_direct_absorption_percent": 0.0}, "structure": {"cell": {"a": 5.433, "b": 5.698, "c": 7.469, "beta": 97.23}, "sites": [["Cs", "2e", 0.2296, 0.25, 0.082], ["Li", "2e", 0.3442, 0.25, 0.6698], ["Cd", "2e", 0.8158, 0.25, 0.5382], ["F", "2e", 0.4196, 0.25, 0.4436], ["F", "2e", 0.6499, 0.25, 0.8037], ["F", "4f", 0.1158, 0.0094, 0.6818]], "relaxed_in": "r²SCAN", "starting_structure": "a calculated one from the Alexandria database"}, "ground_state": {"method": "r²SCAN", "program": "dft", "energy_above_hull_meV_per_atom": 77, "magnetic_order": "none"}, "notes_on_the_results": {"notes": ["Every transition is moved up by 1.33 eV, which makes the least direct gap 6.56 eV, as in HSE06. That is also its band gap.", "The transition across r²SCAN's least direct gap, at Γ, is forbidden or nearly so: its Kane energy 2|p|²/m is under 0.01 eV. The first transition at that point whose mean Kane energy is 1 eV or more lies 0.21 eV higher.", "Some polarisation reaches 1 per μm at 6.77 eV, and at 7.04 eV all of them do, a spread of 0.27 eV. The first polarisation lies along b and the last at 31° from a, 90° apart.", "Up to 14 eV, the mean ε₂, smoothed by 0.1 eV, has a peak of 1.7 at 12.0 eV."]}, "run_times": {"this_property": ["HSE06 single point with band energies (14 atoms, 24 k-points, bands at 5 k-points): 18 s on 16 vCPUs (Intel Xeon).", "r²SCAN single point with independent-particle optics (14 atoms, 72 k-points, 36-point k-mesh for the optics, 108 bands, k·p interpolation between the k-points): 59 s on 4 vCPUs (Intel Xeon).", "r²SCAN single point with independent-particle optics (14 atoms, 72 k-points, 1 k-point for the optics, 29 empty bands): 24 s on 4 vCPUs (Intel Xeon).", "Together these used 10 vCPU-minutes."]}}